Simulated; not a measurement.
{"formula": "Ca6Co2Sn7", "space_group": "C2/m", "property": "altermagnetism and spin splitting", "method": {"name": "r²SCAN", "program": "dft", "known_error": "Its classing of a given order agreed with a second analysis for all 137 antiferromagnets in our tests, so it is as sure as the calculated order and structure."}, "notes": ["In the calculated order, spins are opposed in all of the Co–Co pairs at 4.23 Å and in none at 4.55 Å. The real crystal's pattern can be another.", "The values leave out spin–orbit coupling.", "The remaining notes are on the crystal's structure and ground state.", "r²SCAN puts the magnetic metals Cr, Fe and Co too low in energy beside many of their compounds, so one that has been made can seem unstable, most of all where that element is among its competing phases.", "r²SCAN can give a metal moments that are too large, or that the real one lacks, and can choose the wrong order."], "structure": {"cell": {"a": 14.271, "b": 4.554, "c": 12.321, "beta": 94.11}, "sites": [["Ca", "4i", 0.1968, 0, 0.7927], ["Ca", "4i", 0.363, 0, 0.497], ["Ca", "4i", 0.4596, 0, 0.7998], ["Co", "4i", 0.1684, 0, 0.1032], ["Sn", "2a", 0, 0, 0], ["Sn", "4i", 0.0103, 0, 0.6185], ["Sn", "4i", 0.1816, 0, 0.3206], ["Sn", "4i", 0.3381, 0, 0.0181]], "relaxed_in": "r²SCAN", "starting_structure": "a calculated one from the Open Quantum Materials Database"}, "values": {"is_altermagnet": false, "largest_spin_moment_within_a_sphere_μB": 1.64}, "ground_state": {"method": "r²SCAN", "program": "dft", "energy_above_hull_meV_per_atom": 61, "magnetic_order": "antiferromagnetic"}, "notes_on_the_results": {"notes": ["It isn't an altermagnet, since a translation takes one spin's atoms to the other's, which makes the two spins' bands the same at every k-point. None of the orders that were searched is one."]}}